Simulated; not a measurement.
{"formula": "VIr", "space_group": "P4/mmm", "property": "altermagnetism and spin splitting", "method": {"name": "r²SCAN", "program": "dft", "known_error": "Its classing of a given order agreed with a second analysis for all 137 antiferromagnets in our tests, so it is as sure as the calculated order and structure."}, "notes": ["The values leave out spin–orbit coupling.", "The remaining notes are on the crystal's structure and ground state.", "A real form can lie above another if it is made at high pressure or temperature. DFT can also misrank two forms, as r²SCAN puts rutile above anatase, and hcp Co above bcc.", "r²SCAN can give a metal moments that are too large, or that the real one lacks, and can choose the wrong order."], "caution": "The crystal's structure or ground state is in some doubt; see the notes after the results.", "values": {"is_altermagnet": false, "largest_spin_moment_within_a_sphere_μB": 0.67}, "structure": {"cell": {"a": 2.751, "c": 3.629}, "sites": [["V", "1a", 0, 0, 0], ["Ir", "1d", 0.5, 0.5, 0.5]], "relaxed_in": "r²SCAN", "starting_structure": "a calculated one from the Materials Project"}, "ground_state": {"method": "r²SCAN", "program": "dft", "energy_above_hull_meV_per_atom": 42, "magnetic_order": "antiferromagnetic"}, "notes_on_the_results": {"notes": ["In the calculated order, spins are opposed in half of the V–V pairs at 2.75 Å and in none at 3.63 Å. The real crystal's pattern can be another.", "It isn't an altermagnet, since a translation takes one spin's atoms to the other's, which makes the two spins' bands the same at every k-point. None of the orders that were searched is one.", "The remaining notes are on the crystal's structure and ground state.", "The crystal lies 42 meV per atom above another structure of this formula, a measured one (COD 2310206) in space group Cmmm.", "In its magnetic order, a distortion shifts atoms by up to 0.02 Å, which is averaged out in the structure that is given."]}}